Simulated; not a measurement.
{"formula": "In2AlN3", "space_group": "Cmc2_1", "property": "point defect", "of": {"defect": "In vacancy"}, "method": {"name": "HSE06 supercell at one k-point, with the atoms held where r²SCAN left them after a search in PBEsol, and corrected for its size", "program": "VASP 6.6.1, with our DFT code for the band gap and the permittivities, and pydefect 0.10.1 for the correction", "known_error": "This sort of defect wasn't checked systematically, but donors' levels deeper than 0.1 eV were 0.3 eV from measured ones on average, and anion vacancies' 0.5 eV."}, "notes": ["Charges from +3 to −3 were calculated, in a supercell of 72 atoms whose images lie 10.2 Å apart. There, at one mean-value k-point, away from Γ, VASP relaxed 54 defect structures with PBEsol, and then, with r²SCAN, the best at each charge that the defect held. A relaxation stops, often at its first step in the second functional, once it is predicted to gain under 4 meV more in the first or 8 meV in the second, and that gain is counted. One that runs out of steps may have up to 50 meV left. The size correction (after Kumagai and Oba) uses a static permittivity of 10.5 to 12.1 by axis.", "At a charge of −1 or above, the vacancy's holes can bond the anions around it in many ways. So further starting structures brought those anions together, or moved one towards the empty site. The most promising new structures, if any, were also relaxed in r²SCAN, and count where it finds them clearly lower. A still lower one isn't ruled out.", "Each charge's spin was chosen at a k-point that splits degenerate levels, and in PBEsol unless another came close there, so a higher one may be the true one. Only the nearest neighbours are listed, so longer bonds may be left out.", "The remaining notes are on the crystal's structure and ground state.", "The gap in r²SCAN is typically 20 to 30% too narrow, by our tests."], "caution": "Some of these results are doubtful; see the notes after them.", "values": {"host_band_gap_eV": 2.06, "stable_charges": null, "transition_levels": [{"charges": "+3/+2", "above_valence_band_eV": 1.03, "below_conduction_band_eV": 1.03}, {"charges": "+2/+1", "above_valence_band_eV": null, "below_conduction_band_eV": null}, {"charges": "+1/0", "above_valence_band_eV": null, "below_conduction_band_eV": null}, {"charges": "0/-1", "above_valence_band_eV": null, "below_conduction_band_eV": null}, {"charges": "-1/-2", "above_valence_band_eV": 1.68, "below_conduction_band_eV": 0.38}]}, "structure": {"cell": {"a": 10.206, "b": 5.874, "c": 5.442}, "sites": [["In", "8b", 0.1619, 0.1736, 0], ["Al", "4a", 0, 0.341, 0.4976], ["N", "4a", 0, 0.3681, 0.1487], ["N", "8b", 0.1512, 0.1817, 0.601]], "relaxed_in": "r²SCAN", "starting_structure": "a calculated one from the Alexandria database"}, "ground_state": {"method": "r²SCAN", "program": "our DFT code", "energy_above_hull_meV_per_atom": 12, "magnetic_order": "none"}, "notes_on_the_results": {"notes": ["VASP then ran HSE06 on eight of the defect's structures and on the perfect cell, with the atoms held. Those are the states that were stable in r²SCAN or might become so, and the hybrid hasn't tested any other charge. The valence-band top is the perfect cell's highest level, moved by r²SCAN's step from its k-point to the true top, and the gap of 2.1 eV is HSE06's by our DFT code.", "A hybrid can put a charge's structures and spins in another order than r²SCAN does, and tends to favour bonds between anions. So any other one that r²SCAN had relaxed was to be repeated too, if by r²SCAN's differences of energy it would come within 0.2 eV of being stable in HSE06, or within 0.8 eV where it has more such bonds than r²SCAN's choice. That added three runs, at a charge of +3, +2 and +1. For the charge of +2, a state with one more such bond lies 0.09 eV below the first one that HSE06 ran, and takes its place. r²SCAN had put it 0.06 eV above its own choice.", "The level (+3/+2) lies 1.03 eV above the valence-band top and 1.03 eV below the conduction-band bottom. (−1/−2) lies 1.68 eV above the valence-band top and 0.38 eV below the conduction-band bottom.", "At a charge of −2, with one unpaired electron and 74% of the atoms' spin on one N, its 4 nearest N (at first 2.17 Å away) move by 0.1 to 0.4 Å outwards. At a charge of −1, with two unpaired electrons and 69% of the atoms' spin on two N, its 4 nearest N (at first 2.17 Å away) move about 0.2 Å outwards. At a charge of 0, with three unpaired electrons and 81% of the atoms' spin on four N, its 4 nearest N (at first 2.17 Å away) move about 0.2 Å outwards. At a charge of +1, one N atom nearby moves 2.4 Å, into the empty site, and then has 2 N at 1.37 Å. At a charge of +2, with one unpaired electron and 55% of the atoms' spin on two In and two N, one N atom nearby moves 2.7 Å, into the empty site, and then has 2 N at 1.30 to 1.38 Å, while one other N atom moves 2.0 Å towards the site, and 4 atoms have between them formed 3 N–N bonds of 1.30 to 1.43 Å. At a charge of +3, one N atom nearby moves 2.9 Å, into the empty site, and then has 2 N at 1.31 to 1.38 Å, while one other N atom moves 1.9 Å towards the site, and 4 atoms have between them formed 3 N–N bonds of 1.31 to 1.41 Å.", "At a charge of +3, HSE06 leaves a force of 1.7 eV/Å, net of any in the perfect cell, on an atom, so that state might gain up to some tenths of an eV by relaxing.", "The closed shell at a charge of −3 didn't come out stable, but may be, since in r²SCAN the size correction and the valence-band top's move to HSE06's come to over two thirds of its level's height.", "The study in r²SCAN has these doubts, which the hybrid hasn't tested. With the Fermi level at the valence-band top, Al on In's site and a distant vacancy of Al together cost 1.2 eV less, so there this vacancy may turn into such a pair.", "The charges +2, +1 and −1 are stable by 0.09 eV at most, which is within this method's error, so they may not all be stable.", "Separate calculations, on this crystal or similar ones, suggest that, at a charge of +3, +2 or +1, the vacancy may have a lower structure than this search found. So the values that this is estimated to change most aren't given, and others may be off by some tenths of an eV. The other values and notes are for the structures that were found, which may persist behind a barrier that wasn't calculated."]}, "run_times": {"this_property": ["Our DFT code, r²SCAN single point (12 atoms, 72 k-points): 8 s on 4 vCPUs (Intel Xeon Platinum 8259CL).", "Our DFT code, HSE06 single point with band energies (12 atoms, 90 k-points, bands at 1 k-point): 50 s on 16 vCPUs (AMD EPYC).", "Our DFT code, r²SCAN single point with band energies (12 atoms, 150 k-points, bands at 4 k-points): 12 s on 4 vCPUs (AMD EPYC).", "Our DFT code, r²SCAN DFPT Γ-point phonons, permittivity and Born charges with their ground state (12 atoms, 144 k-points, 576-point k-mesh for the density and further k-points of its own for the field's response): 8.1 min on 4 vCPUs (Intel Xeon 6975P-C).", "pydefect, finite-size charge corrections, 78 runs: 2 to 4 s each on 4 vCPUs, summing to 3.0 min.", "Its runs, timed or not, include those on the perfect crystal, and the semilocal search for the defect's structures."]}}